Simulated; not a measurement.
{"title": "Sb in place of Ge, by its depth in Cl-covered Ge(001)-2×1", "sort": "surface segregation", "process": "epitaxy on Ge from the vapour, or its doping, pretreatment or contamination", "equation": "Sb (deep) + Ge (shallow) → Sb (shallow) + Ge (deep)", "surface": "Cl-covered Ge(001)-2×1: rows of dimers, four to a cell. Each dangling bond bears Cl.", "series": [{"series": "surface segregation, as the dopant changes (crystal: Ge; face: (001)-2×1; cover: Cl; in a cell of four dimers)", "what_changes": "the dopant", "here": "Sb"}, {"series": "surface segregation, as the crystal changes (dopant: Sb; face: (001)-2×1; cover: Cl)", "what_changes": "the crystal", "here": "Ge, in a cell of four dimers"}, {"series": "surface segregation, as the cover changes (dopant: Sb; crystal: Ge; face: (001)-2×1; in a cell of four dimers)", "what_changes": "the cover", "here": "Cl"}, {"series": "surface segregation, as the face changes (dopant: Sb; crystal: Ge; cover: Cl)", "what_changes": "the face", "here": "(001)-2×1, in a cell of four dimers"}], "method": {"slab": "The slab has 14 atomic layers, and was built at the bulk's r²SCAN+rVV10 lattice constants. Its lowest two layers are held, as is the underside's ending of H. The top's reconstruction and cover were chosen, and weren't tested against others. The dopant was relaxed from the lattice's sites. No other form, such as an interstitial, was searched for. For this record DFT relaxed all but the 32 held atoms of the slab's 136 (Ge₁₁₁SbH₁₆Cl₈), in a periodic cell of 11.31 by 11.31 Å at 90° (1.28 nm²) that is 35 Å high.", "dft": "Plane-wave PAW DFT in our DFT code, with a cutoff of 510 eV (around which the plane waves fade out), a 2×2 mesh of k-points shifted from Γ by 0.5 and 0.5 of a step, Gaussian smearing of 0.02 eV and a dipole correction. Each gas is one molecule in a box, at the same cutoff. Structures were converged on r²SCAN+rVV10's own forces, to 0.03 eV/Å unless a doubt says otherwise, by our optimiser, in which a learned potential only chooses the next point. Each energy is then a single point with a search for lower electronic states, magnetic ones included. The values in HSE06-D3(BJ), rev-vdW-DF2 and RPBE are such single points on r²SCAN+rVV10's structures, and not those methods' own minima or saddles. RPBE has no dispersion term, so can put a state that dispersion binds, as it does a large adsorbed molecule, far too high.", "search": "Each slab was relaxed by DFT from the built lattice, with no search for rebuilt forms, so a lower form may exist.", "warnings": "The optimiser's points go through the program's interface for dynamics, which can warn of a trajectory's energy whenever the search jumps to an unrelated structure. A real change of electronic state at a given structure shows against its single point, and is then listed as a doubt."}, "known_errors": ["This sort of step missed our check against measurements. Against 6 measured segregation enthalpies on Si(001) and Ge(001), r²SCAN+rVV10 was off by 0.29 eV on average (53% of their mean size), and too low in 4. On the same structures the error was 0.30 eV (53%) in HSE06-D3(BJ), 0.26 eV (47%) in rev-vdW-DF2, 0.28 eV (51%) in RPBE. Of 9 differences over 0.3 eV between those cases, r²SCAN+rVV10 had the right sign in 8, and was off by 0.39 eV (72%) on average. The references are all one laboratory's, from growth that may not have reached equilibrium, and no compound was checked.", "On our structures, mostly of non-metals, VASP's single points repeated 133 of r²SCAN+rVV10's barriers to 0.008 eV on average (1% of their mean size), and 159 reaction energies to 0.012 eV (1%). A finer k-mesh moved such values by under 0.01 eV on average (under 1%), and by 0.17 eV at most.", "Segregation energies can depend more on the k-mesh than that average, where the dopant gives a carrier. A dopant can also give its carrier to the surface's own states, and its energy then needn't have levelled off by the deep reference's layer.", "Energies are electronic ones, extrapolated to no smearing, with no zero-point, thermal or entropy terms and no spin–orbit coupling. They hold for this slab and coverage, and the slab's size wasn't varied for this case."], "values": [{"quantity": "segregation energy to the top atomic layer", "definition": "The neutral slab's energy with the Sb atom there, less that with it in the ninth atomic layer, so it's negative where the shallower site is favoured. There is one Sb atom to 128 Å² of the face, so neither state is the dilute bulk's. In a covered site the Sb atom starts bonded to that site's Cl.", "eV": {"r²SCAN+rVV10": -0.3, "HSE06-D3(BJ)": -0.26, "rev-vdW-DF2": -0.06, "RPBE": 0.16}, "agreement": "The slab's 3 methods with dispersion agree on the sign, and span 0.24 eV, or 80% of r²SCAN+rVV10's value. RPBE, without dispersion, has the opposite sign to r²SCAN+rVV10."}, {"quantity": "segregation energy to the second atomic layer", "definition": "As for the value before, at this site.", "eV": {"r²SCAN+rVV10": -0.2, "HSE06-D3(BJ)": -0.16, "rev-vdW-DF2": -0.2, "RPBE": -0.19}, "agreement": "The slab's 3 methods with dispersion agree on the sign, and span 0.04 eV, or 20% of r²SCAN+rVV10's value. RPBE, without dispersion, has the same sign as r²SCAN+rVV10."}, {"quantity": "segregation energy to the third atomic layer (between the dimer rows)", "definition": "As for the value before, at this site.", "eV": {"r²SCAN+rVV10": -0.13, "HSE06-D3(BJ)": -0.12, "rev-vdW-DF2": -0.05, "RPBE": -0.05}, "agreement": "The slab's 3 methods with dispersion agree on the sign, and span 0.08 eV, or 62% of r²SCAN+rVV10's value. RPBE, without dispersion, has the same sign as r²SCAN+rVV10."}, {"quantity": "segregation energy to the third atomic layer (under a dimer row)", "definition": "As for the value before, at this site.", "eV": {"r²SCAN+rVV10": -0.15, "HSE06-D3(BJ)": -0.14, "rev-vdW-DF2": -0.2, "RPBE": -0.21}, "agreement": "The slab's 3 methods with dispersion agree on the sign, and span 0.06 eV, or 40% of r²SCAN+rVV10's value. RPBE, without dispersion, has the same sign as r²SCAN+rVV10."}, {"quantity": "segregation energy to the fourth atomic layer (between the dimer rows)", "definition": "As for the value before, at this site.", "eV": {"r²SCAN+rVV10": -0.14, "HSE06-D3(BJ)": -0.13, "rev-vdW-DF2": -0.12, "RPBE": -0.13}, "agreement": "The slab's 3 methods with dispersion agree on the sign, and span 0.02 eV, or 14% of r²SCAN+rVV10's value. RPBE, without dispersion, has the same sign as r²SCAN+rVV10."}, {"quantity": "segregation energy to the fourth atomic layer (under a dimer row)", "definition": "As for the value before, at this site.", "eV": {"r²SCAN+rVV10": -0.05, "HSE06-D3(BJ)": -0.05, "rev-vdW-DF2": -0.09, "RPBE": -0.11}, "agreement": "The slab's 3 methods with dispersion agree on the sign, and span 0.04 eV. RPBE, without dispersion, has the same sign as r²SCAN+rVV10."}, {"quantity": "segregation energy to the sixth atomic layer", "definition": "As for the value before, at this site.", "eV": {"r²SCAN+rVV10": -0.07, "HSE06-D3(BJ)": -0.07, "rev-vdW-DF2": -0.09, "RPBE": -0.1}, "agreement": "The slab's 3 methods with dispersion agree on the sign, and span 0.02 eV. RPBE, without dispersion, has the same sign as r²SCAN+rVV10."}, {"quantity": "segregation energy to the top atomic layer, with that site's Cl gone to the gas as ½ Cl₂", "definition": "The energy of the slab with a bare Sb atom in its top layer and of half a Cl₂ molecule, less that of the wholly covered slab with the Sb atom in the ninth atomic layer.", "eV": {"r²SCAN+rVV10": 0.09, "HSE06-D3(BJ)": 0.04, "rev-vdW-DF2": 0.22, "RPBE": -0.06}, "agreement": "The slab's 3 methods with dispersion agree on the sign, and span 0.18 eV. RPBE, without dispersion, has the opposite sign to r²SCAN+rVV10."}], "notes": ["HSE06-D3(BJ)'s values are less sure, since the program warned of the state “Sb in the fourth atomic layer (between the dimer rows)” and the state “Sb in the ninth atomic layer” (gap may close).", "In HSE06-D3(BJ) the total moment of 5 of the states doesn't fit the number of electrons, since levels are partly filled over the k-points. A state with a gap may lie lower in that method.", "In HSE06-D3(BJ) the atoms' moments differ much from r²SCAN+rVV10's in the state “Sb in the fourth atomic layer (between the dimer rows)” and the state “Sb in the ninth atomic layer”.", "rev-vdW-DF2's values are less sure, since the program warned of the state “Sb in the top atomic layer” (changed spin)."], "states": {"about": "All of these are r²SCAN+rVV10's, unless a key names another method. An atom's number is its place in the cell, and a bonded neighbour is any atom within about 1.3 times the sum of the covalent radii, which at a saddle can be a mere contact. Bader's charges are left out where their basins were doubtful, and on a slab with covalent bonds between like atoms, where their signs can mislead. Löwdin's are on another scale, and are too positive by the electrons that their orbitals miss, as their mean shows. Atoms' moments are Hirshfeld's. A slab's gap and edges are those of the whole thin slab at its k-points, surface states and underside included, so they aren't the material's own. Those points omit Γ, so they can overstate even the slab's gap, and serve only to compare states. Where a molecule has no bound empty level, its LUMO is a state of its box. The dipole is the whole cell's, and is positive where its positive end is on top.", "each": [{"state": "Sb in the top atomic layer", "formula": "Ge₁₁₁SbH₁₆Cl₈", "forms_relaxed_by_dft": 1, "bonded_neighbours_Å": {"Sb6": "Cl135 2.45, Ge13 2.64, Ge12 2.64, Ge8 2.91"}, "loewdin_charges_e": {"Sb6": 0.54, "mean of all atoms": 0.03}, "moments_muB": {"cell": 1.0, "Ge8": 0.25, "Sb6": 0.23, "Cl135": 0.16}, "gap_eV": {"r²SCAN+rVV10": 0.38, "HSE06-D3(BJ)": 0.71}, "band_edges_from_the_vacuum_eV": {"r²SCAN+rVV10": {"highest_filled": -6.11, "lowest_empty": -5.73}, "HSE06-D3(BJ)": {"highest_filled": -6.34, "lowest_empty": -5.63}}, "dipole_e_Å": -1.0, "positions_Å": "Sb6 6.05 6.05 25.61; Ge8 8.08 8.08 25.23; Ge12 7.13 4.33 23.92; Ge13 4.33 7.13 23.92; Cl135 4.41 4.41 26.40"}, {"state": "Sb in the second atomic layer", "formula": "Ge₁₁₁SbH₁₆Cl₈", "forms_relaxed_by_dft": 1, "bonded_neighbours_Å": {"Sb12": "Ge4 2.65, Ge6 2.65, Ge22 2.66, Ge20 2.67"}, "loewdin_charges_e": {"Sb12": 0.31, "mean of all atoms": 0.03}, "gap_eV": {"r²SCAN+rVV10": 0.0, "HSE06-D3(BJ)": 0.0}, "dipole_e_Å": -0.86, "positions_Å": "Ge4 9.22 3.33 25.40; Ge6 6.16 6.40 25.40; Sb12 7.09 4.26 24.14; Ge20 5.57 2.74 22.55; Ge22 8.53 5.71 22.45"}, {"state": "Sb in the third atomic layer (between the dimer rows)", "formula": "Ge₁₁₁SbH₁₆Cl₈", "forms_relaxed_by_dft": 1, "bonded_neighbours_Å": {"Sb20": "Ge12 2.65, Ge9 2.65, Ge27 2.66, Ge26 2.66"}, "loewdin_charges_e": {"Sb20": 0.37, "mean of all atoms": 0.03}, "gap_eV": {"r²SCAN+rVV10": 0.0, "HSE06-D3(BJ)": 0.0}, "dipole_e_Å": -0.89, "positions_Å": "Ge9 4.06 1.23 24.12; Ge12 7.25 4.42 24.12; Sb20 5.66 2.83 22.73; Ge26 7.16 1.33 21.13; Ge27 4.16 4.33 21.13"}, {"state": "Sb in the third atomic layer (under a dimer row)", "formula": "Ge₁₁₁SbH₁₆Cl₈", "forms_relaxed_by_dft": 1, "bonded_neighbours_Å": {"Sb22": "Ge28 2.62, Ge30 2.62, Ge14 2.65, Ge12 2.65"}, "loewdin_charges_e": {"Sb22": 0.34, "mean of all atoms": 0.03}, "gap_eV": {"r²SCAN+rVV10": 0.0, "HSE06-D3(BJ)": 0.0}, "dipole_e_Å": -0.92, "positions_Å": "Ge12 7.04 4.21 24.18; Ge14 9.93 7.10 24.18; Sb22 8.49 5.66 22.49; Ge28 10.00 4.14 20.98; Ge30 6.97 7.17 20.98"}, {"state": "Sb in the fourth atomic layer (between the dimer rows)", "formula": "Ge₁₁₁SbH₁₆Cl₈", "forms_relaxed_by_dft": 1, "bonded_neighbours_Å": {"Sb27": "Ge21 2.65, Ge20 2.65, Ge38 2.65, Ge35 2.65"}, "loewdin_charges_e": {"Sb27": 0.36, "mean of all atoms": 0.03}, "gap_eV": {"r²SCAN+rVV10": 0.0, "HSE06-D3(BJ)": 0.06}, "dipole_e_Å": -0.96, "positions_Å": "Ge20 5.76 2.73 22.82; Ge21 2.73 5.76 22.82; Sb27 4.24 4.24 21.26; Ge35 2.76 2.76 19.64; Ge38 5.72 5.72 19.64"}, {"state": "Sb in the fourth atomic layer (under a dimer row)", "formula": "Ge₁₁₁SbH₁₆Cl₈", "forms_relaxed_by_dft": 1, "bonded_neighbours_Å": {"Sb30": "Ge24 2.61, Ge22 2.61, Ge38 2.62, Ge40 2.62"}, "loewdin_charges_e": {"Sb30": 0.38, "mean of all atoms": 0.03}, "gap_eV": {"r²SCAN+rVV10": 0.0, "HSE06-D3(BJ)": 0.0}, "dipole_e_Å": -0.98, "positions_Å": "Ge22 8.58 5.56 22.57; Ge24 5.56 8.58 22.57; Sb30 7.07 7.07 21.08; Ge38 5.52 5.52 19.65; Ge40 8.62 8.62 19.65"}, {"state": "Sb in the sixth atomic layer", "formula": "Ge₁₁₁SbH₁₆Cl₈", "forms_relaxed_by_dft": 1, "bonded_neighbours_Å": {"Sb44": "Ge52 2.62, Ge36 2.63, Ge38 2.63, Ge54 2.64"}, "loewdin_charges_e": {"Sb44": 0.37, "mean of all atoms": 0.03}, "gap_eV": {"r²SCAN+rVV10": 0.0, "HSE06-D3(BJ)": 0.0}, "dipole_e_Å": -1.08, "positions_Å": "Ge36 8.55 2.69 19.87; Ge38 5.52 5.72 19.87; Sb44 7.05 4.22 18.35; Ge52 5.56 2.73 16.79; Ge54 8.58 5.75 16.84"}, {"state": "Sb in the ninth atomic layer", "formula": "Ge₁₁₁SbH₁₆Cl₈", "forms_relaxed_by_dft": 1, "bonded_neighbours_Å": {"Sb70": "Ge76 2.62, Ge77 2.62, Ge59 2.63, Ge62 2.63"}, "loewdin_charges_e": {"Sb70": 0.37, "mean of all atoms": 0.03}, "gap_eV": {"r²SCAN+rVV10": 0.0, "HSE06-D3(BJ)": 0.05}, "dipole_e_Å": -1.21, "positions_Å": "Ge59 4.15 4.15 15.60; Ge62 7.18 7.18 15.64; Sb70 5.67 5.67 14.10; Ge76 7.17 4.15 12.57; Ge77 4.15 7.17 12.57"}, {"state": "Sb in the top atomic layer, without that site's Cl", "formula": "Ge₁₁₁SbH₁₆Cl₇", "forms_relaxed_by_dft": 1, "bonded_neighbours_Å": {"Sb6": "Ge13 2.66, Ge12 2.66, Ge8 2.73"}, "loewdin_charges_e": {"Sb6": 0.26, "mean of all atoms": 0.03}, "gap_eV": {"r²SCAN+rVV10": 1.0, "HSE06-D3(BJ)": 1.36}, "band_edges_from_the_vacuum_eV": {"r²SCAN+rVV10": {"highest_filled": -6.05, "lowest_empty": -5.06}, "HSE06-D3(BJ)": {"highest_filled": -6.27, "lowest_empty": -4.91}}, "dipole_e_Å": -0.95, "positions_Å": "Sb6 6.05 6.05 25.72; Ge8 7.95 7.95 25.23; Ge12 7.11 4.36 23.95; Ge13 4.36 7.11 23.95"}, {"state": "Cl₂ in the gas", "formula": "Cl₂", "bonded_neighbours_Å": {"Cl1": "Cl2 1.99"}, "loewdin_charges_e": {"Cl1": 0.05, "mean of all atoms": 0.05}, "homo_lumo_gap_eV": {"r²SCAN+rVV10": 3.47, "HSE06-D3(BJ)": 4.75}}]}, "run_times": ["r²SCAN+rVV10 relaxation in our DFT code, with the learned potential PET-MAD choosing the steps, 8 runs (136 atoms): 321 to 1,254 s each on 32 vCPUs (AMD EPYC, Intel Xeon).", "r²SCAN+rVV10 single point in our DFT code, with a search for lower electronic states, 8 runs (136 atoms): 233 to 1,201 s each on 32 vCPUs (AMD EPYC, Intel Xeon).", "r²SCAN+rVV10 relaxation in our DFT code, with the learned potential PET-MAD choosing the steps (135 atoms): 250 s on 16 vCPUs (AMD EPYC).", "r²SCAN+rVV10 single point in our DFT code, with a search for lower electronic states (135 atoms): 813 s on 16 vCPUs (Intel Xeon).", "r²SCAN+rVV10 relaxation of a molecule in our DFT code, with the learned potential PET-MAD choosing the steps (2 atoms): 25 s on 8 vCPUs (AMD EPYC).", "r²SCAN+rVV10 single point of a molecule in our DFT code, with a search for lower electronic states (2 atoms): 19 s on 8 vCPUs (AMD EPYC).", "rev-vdW-DF2 single point in our DFT code, with a search for lower electronic states, 8 runs (136 atoms): 184 to 461 s each on 32 vCPUs (AMD EPYC, Intel Xeon).", "RPBE single point in our DFT code, with a search for lower electronic states, 8 runs (136 atoms): 173 to 516 s each on 32 vCPUs (AMD EPYC, Intel Xeon).", "HSE06-D3(BJ) single point in our DFT code, with a search for lower electronic states, 5 runs (135 to 136 atoms): 38 to 45 s each on one H100.", "HSE06-D3(BJ) single point in our DFT code, with a search for lower electronic states, 4 runs (136 atoms): 785 to 1,119 s each on 60 vCPUs (AMD EPYC).", "rev-vdW-DF2 single point in our DFT code, with a search for lower electronic states (135 atoms): 536 s on 16 vCPUs (AMD EPYC).", "RPBE single point in our DFT code, with a search for lower electronic states (135 atoms): 430 s on 16 vCPUs (Intel Xeon 6975P-C).", "rev-vdW-DF2 single point of a molecule in our DFT code, with a search for lower electronic states (2 atoms): 15 s on 8 vCPUs (Intel Xeon).", "RPBE single point of a molecule in our DFT code, with a search for lower electronic states (2 atoms): 8 s on 8 vCPUs (Intel Xeon).", "HSE06-D3(BJ) single point of a molecule in our DFT code, with a search for lower electronic states (2 atoms): 13 s on 8 vCPUs (Intel Xeon).", "ωB97M-V single point of a molecule in our DFT code, with a search for lower electronic states (2 atoms): 32 s on 8 vCPUs (Intel Xeon)."]}